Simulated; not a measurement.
{"formula": "Ga2O3", "space_group": "Pbcn", "property": "band gap", "method": {"name": "HSE06, without phonons or spin–orbit coupling, but for the values that name the coupling", "program": "dft"}, "notes": ["HSE06's band edges were sought on its k-mesh, at points where the ground state's bands lie at or near their edges, and where its own levels pointed to a narrower gap. So a place that symmetry doesn't fix is usually taken from those bands, and is only rough.", "Coordinates of k are in the reciprocal axes of the conventional cell."], "caution": "The crystal's structure or ground state is in some doubt; see the notes after the results.", "values": {"band_gap_eV": 4.3, "gap_type": "indirect", "valence_top_at": "near k = (0.24, 0, 0.19)", "conduction_bottom_at": "Γ", "least_direct_gap_eV": 4.46, "least_direct_gap_at": "Γ", "band_gap_with_spin_orbit_eV": 4.3}, "measured": ["Measured on Ga2O3 (monoclinic, C2/m): band gap 4.9 eV.", "Measured on Ga2O3 (C2/m): band gap 4.9 eV (direct).", "Measured on Ga2O3 (β, C2/m): band gap 4.8 eV (298 K).", "Measured on Ga2O3 (β, C2/m): smallest direct gap 4.9 eV (ARPES)."], "structure": {"cell": {"a": 7.35, "b": 4.996, "c": 5.11}, "sites": [["Ga", "8d", 0.1138, 0.2473, 0.0286], ["O", "4c", 0, 0.9526, 0.25], ["O", "8d", 0.1537, 0.3925, 0.3972]], "relaxed_in": "r²SCAN", "starting_structure": "a calculated one from the Materials Cloud three-dimensional crystals database, as copied in the data set Massive Atomic Diversity"}, "ground_state": {"method": "r²SCAN", "program": "dft", "energy_above_hull_meV_per_atom": 77, "band_gap_eV": 3.25, "magnetic_order": "none"}, "notes_on_the_results": {"notes": ["Spin–orbit coupling doesn't change the gap in r²SCAN on this structure, and so is taken not to change HSE06's.", "The remaining notes are on the crystal's structure and ground state.", "The crystal lies 77 meV per atom above another structure of this formula, a measured one (COD 2004987) in space group C2/m."], "on_the_method": {"known_error": "In our tests on crystals other than halides to which it gave 4 to 6 eV, HSE06 missed 14 measured band gaps by 0.4 eV on average, nearly always too narrow, and 28 edges of absorption by as much, either way."}}, "run_times": {"this_property": ["HSE06 single point with band energies (20 atoms, 36 k-points, bands at 4 k-points): 83 s on 16 vCPUs (Intel Xeon).", "r²SCAN+SOC single point with band energies (20 atoms, 75 k-points, with a search for the band edges): 4.3 min on 16 vCPUs (AMD EPYC).", "Together these used 90 vCPU-minutes.", "Of these, the runs added for a study of the band edges with spin–orbit coupling used 68 vCPU-minutes."]}}